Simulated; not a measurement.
{"formula": "C4H5N3O2", "space_group": "P2_1/c", "property": "spin–orbit splittings at the band edges", "method": {"name": "r²SCAN with spin–orbit coupling", "program": "dft", "known_error": "In our tests on 11 semiconductors with no atom heavier than tellurium, r²SCAN's split-off energies were typically 5% under the measured ones (in Carrier and Wei, arXiv:cond-mat/0403409), while its gaps are usually too narrow, and its spin splittings have had only one test against measurement (Sakano et al., arXiv:1205.3005)."}, "notes": ["The bands, and so the gap, were made self-consistent with spin–orbit coupling, with no atom moved.", "The crystal has an inversion, which with time reversal keeps every level twofold, so no band's spins are split.", "The remaining notes are on the crystal's structure and ground state.", "In a crystal of molecules, the gap in r²SCAN+rVV10 was typically 35 to 45% narrower than by G₀W₀ in our tests."], "caution": "The crystal's structure or ground state is in some doubt; see the notes after the results.", "structure": {"cell": {"a": 3.772, "b": 17.745, "c": 8.123, "beta": 102.48}, "sites": [["C", "4e", -0.0019, 0.0982, 0.2643], ["C", "4e", 0.031, 0.0336, 0.7411], ["C", "4e", 0.17, 0.3349, 0.8554], ["C", "4e", 0.2801, 0.2208, 0.9139], ["H", "4e", -0.0096, 0.036, 0.8701], ["H", "4e", 0.1119, 0.579, 0.8353], ["H", "4e", 0.3195, 0.035, 0.7415], ["H", "4e", 0.2927, 0.7513, 0.8703], ["H", "4e", 0.2854, 0.1601, 0.9182], ["O", "4e", 0.127, 0.0346, 0.3397], ["O", "4e", 0.2347, 0.6026, 0.3649], ["N", "4e", 0.0652, 0.2358, 0.3025], ["N", "4e", 0.4352, 0.1631, 0.4924], ["N", "4e", 0.4996, 0.7362, 0.9732]], "relaxed_in": "r²SCAN+rVV10", "starting_structure": "a measured one from the Crystallography Open Database"}, "values": {"r²SCAN_gap_without_the_coupling_eV": 4.24, "r²SCAN_gap_with_the_coupling_eV": 4.24, "valence_top_at": "Γ", "conduction_bottom_at": "Γ", "valence_spin_splitting_meV": 0, "valence_spin_splitting_coefficient_α_eV_Å": 0, "conduction_spin_splitting_meV": 0, "conduction_spin_splitting_coefficient_α_eV_Å": 0}, "ground_state": {"method": "r²SCAN+rVV10", "program": "dft", "energy_above_hull_meV_per_atom": 243, "magnetic_order": "none"}, "notes_on_the_results": {"notes": ["Without the coupling, neither edge is a threefold level that lies clear of the other bands, so no split-off energy is given.", "The remaining notes are on the crystal's structure and ground state.", "Its volume ends 8% smaller than in the measured structure from which it began. The calculation leaves out thermal and zero-point expansion.", "Another structure of this formula, a measured one (COD 2007009) in space group P2_1, made of separate C₄H₅O₂N₃ molecules whose atoms are bonded differently, lies 75 meV per atom below the crystal."]}, "run_times": {"this_property": ["r²SCAN single point, 2 runs (56 atoms): 11 s (20 k-points) and 33 s (88 k-points) on 16 vCPUs (Intel Xeon).", "r²SCAN single point with band energies, 2 runs (56 atoms, 20 k-points): 12 s (bands at 5 k-points) and 35 s (bands at 59 k-points) on 16 vCPUs (Intel Xeon).", "r²SCAN+SOC single point with band energies (56 atoms, 20 k-points, with a search for the band edges over many further k-points): 20 s on 16 vCPUs (Intel Xeon).", "Together these used 30 vCPU-minutes."]}}